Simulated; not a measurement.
{"series": "Permittivity and gap: rutile TiO₂ with 2 Al for Ti and 1 O vacancy in 8 formula units, in the lowest arrangement found, as a (hkl) film at −1% biaxial strain", "what_changes": "the film's plane", "about": "These values are gathered from the members' own records, and the series may have further members that aren't given here. A pair of members is compared in the methods that have both. The methods disagree on it if two put it in opposite orders, each by more than any stated margin, and it's otherwise too close to tell if one is within that margin. Signs are counted likewise. A percentage is null where the mean size is within the margin. Agreement between methods doesn't show that they're right.", "quantities": [{"quantity": "1000 over the static permittivity normal to the film", "methods_and_checks": ["DFT in VASP at 0 K, in small ordered cells, from structures that the learned potential PET-MAD proposed. Each functional has its own relaxations. A ferroelectric cell's permittivity is that of one frozen domain. So a dopant or strain that makes it more polar can lower it here, and yet raise it at room temperature, by bringing the Curie point nearer. No such permittivity has a check against measurements. Of the checks against measurements that bear on such cells, r²SCAN+rVV10 passed 1 and missed 4, as the members' records say. It missed the check of changes with doping and alloying. A doped cell is one arrangement in one shape of cell, either of which can decide the sign of a change. Undoped rutile TiO₂ is much too soft here. Its permittivity in r²SCAN+rVV10 is about 270 along a and 440 along c, against a measured 90 and 167 at room temperature, and 115 and 251 at 4 K (Samara and Peercy). So it probably turns polar too readily with strain or dopants. In PBEsol even the stress-free crystal distorts, by its vibration at (½, ½, ¼), which the real one doesn't."], "members": [{"member": "(001)", "note": "As the cell repeats, its added Al atoms form endless sheets of sites under 4.7 Å apart. By formal charges, its ions' shifts give a polarisation in µC/cm² of 11.5 in r²SCAN+rVV10, 12.8 in PBEsol and 10.7 in the LDA.", "r²SCAN+rVV10": 15.5, "PBEsol": 13.5, "LDA": 15.5}, {"member": "(100)", "note": "As the cell repeats, its added Al atoms form endless sheets of sites under 4.7 Å apart. By formal charges, its ions' shifts give a polarisation in µC/cm² of 11.6 in r²SCAN+rVV10, 12.9 in PBEsol and 10.6 in the LDA.", "r²SCAN+rVV10": 32.9, "PBEsol": 33.5, "LDA": 30.5}, {"member": "(101)", "note": "As the cell repeats, its added Al atoms form endless sheets of sites under 4.7 Å apart. By formal charges, its ions' shifts give a polarisation in µC/cm² of 11.2 in r²SCAN+rVV10, 12.5 in PBEsol and 10.4 in the LDA.", "r²SCAN+rVV10": 17.3, "PBEsol": 15.3, "LDA": 17.3}, {"member": "(110)", "note": "As the cell repeats, its added Al atoms form endless sheets of sites under 4.7 Å apart. By formal charges, its ions' shifts give a polarisation in µC/cm² of 14.3 in r²SCAN+rVV10, 15.6 in PBEsol and 13.4 in the LDA. Its own record lists a doubt.", "r²SCAN+rVV10": 36.9, "PBEsol": 39.0, "LDA": 33.9}], "agreement": {"margin": 0.5, "all methods": {"on_each_member's_sign": {"agree": 4, "disagree": 0}, "on_each_pair's_order": {"agree": 6, "disagree": 0}}, "PBEsol against r²SCAN+rVV10": {"on_each_member's_sign": {"agree": 4, "disagree": 0}, "on_each_pair's_order": {"agree": 6, "disagree": 0}, "mean_difference": -0.325, "mean_absolute_difference_as_percent_of_the_mean_size": 6.5, "mean_absolute_difference_in_changes_between_members_as_percent_of_their_mean_size": 18.7}, "LDA against r²SCAN+rVV10": {"on_each_member's_sign": {"agree": 4, "disagree": 0}, "on_each_pair's_order": {"agree": 6, "disagree": 0}, "mean_difference": -1.35, "mean_absolute_difference_as_percent_of_the_mean_size": 5.3, "mean_absolute_difference_in_changes_between_members_as_percent_of_their_mean_size": 14.3}}}, {"quantity": "1000 over the mean static permittivity", "methods_and_checks": ["DFT in VASP at 0 K, in small ordered cells, from structures that the learned potential PET-MAD proposed. Each functional has its own relaxations. A ferroelectric cell's permittivity is that of one frozen domain. So a dopant or strain that makes it more polar can lower it here, and yet raise it at room temperature, by bringing the Curie point nearer. No such permittivity has a check against measurements. Of the checks against measurements that bear on such cells, r²SCAN+rVV10 passed 1 and missed 4, as the members' records say. It missed the check of changes with doping and alloying. A doped cell is one arrangement in one shape of cell, either of which can decide the sign of a change. Undoped rutile TiO₂ is much too soft here. Its permittivity in r²SCAN+rVV10 is about 270 along a and 440 along c, against a measured 90 and 167 at room temperature, and 115 and 251 at 4 K (Samara and Peercy). So it probably turns polar too readily with strain or dopants. In PBEsol even the stress-free crystal distorts, by its vibration at (½, ½, ¼), which the real one doesn't."], "members": [{"member": "(001)", "note": "As the cell repeats, its added Al atoms form endless sheets of sites under 4.7 Å apart. By formal charges, its ions' shifts give a polarisation in µC/cm² of 11.5 in r²SCAN+rVV10, 12.8 in PBEsol and 10.7 in the LDA.", "r²SCAN+rVV10": 23.7, "PBEsol": 22.2, "LDA": 22.9}, {"member": "(100)", "note": "As the cell repeats, its added Al atoms form endless sheets of sites under 4.7 Å apart. By formal charges, its ions' shifts give a polarisation in µC/cm² of 11.6 in r²SCAN+rVV10, 12.9 in PBEsol and 10.6 in the LDA.", "r²SCAN+rVV10": 25.2, "PBEsol": 23.7, "LDA": 24.3}, {"member": "(101)", "note": "As the cell repeats, its added Al atoms form endless sheets of sites under 4.7 Å apart. By formal charges, its ions' shifts give a polarisation in µC/cm² of 11.2 in r²SCAN+rVV10, 12.5 in PBEsol and 10.4 in the LDA.", "r²SCAN+rVV10": 24.1, "PBEsol": 22.6, "LDA": 23.4}, {"member": "(110)", "note": "As the cell repeats, its added Al atoms form endless sheets of sites under 4.7 Å apart. By formal charges, its ions' shifts give a polarisation in µC/cm² of 14.3 in r²SCAN+rVV10, 15.6 in PBEsol and 13.4 in the LDA. Its own record lists a doubt.", "r²SCAN+rVV10": 30.9, "PBEsol": 29.7, "LDA": 30.2}], "agreement": {"margin": 0.4, "all methods": {"on_each_member's_sign": {"agree": 4, "disagree": 0}, "on_each_pair's_order": {"agree": 5, "disagree": 0, "too_close_to_tell": 1}}, "PBEsol against r²SCAN+rVV10": {"on_each_member's_sign": {"agree": 4, "disagree": 0}, "on_each_pair's_order": {"agree": 5, "disagree": 0, "too_close_to_tell": 1}, "mean_difference": -1.42, "mean_absolute_difference_as_percent_of_the_mean_size": 5.5, "mean_absolute_difference_in_changes_between_members_as_percent_of_their_mean_size": 4.0}, "LDA against r²SCAN+rVV10": {"on_each_member's_sign": {"agree": 4, "disagree": 0}, "on_each_pair's_order": {"agree": 5, "disagree": 0, "too_close_to_tell": 1}, "mean_difference": -0.775, "mean_absolute_difference_as_percent_of_the_mean_size": 3.0, "mean_absolute_difference_in_changes_between_members_as_percent_of_their_mean_size": 3.1}}}, {"quantity": "the permittivity between fields of ±1 MV/cm normal to the film", "methods_and_checks": ["DFT in VASP at 0 K, in small ordered cells, from structures that the learned potential PET-MAD proposed. Each functional has its own relaxations. Of the checks against measurements that bear on such cells, r²SCAN+rVV10 passed none and missed 1, as the members' records say. A doped cell is one arrangement in one shape of cell, either of which can decide the sign of a change."], "members": [{"member": "(001)", "note": "As the cell repeats, its added Al atoms form endless sheets of sites under 4.7 Å apart.", "r²SCAN+rVV10": 63.8, "PBEsol": 72.9, "LDA": 63.8}, {"member": "(100)", "note": "As the cell repeats, its added Al atoms form endless sheets of sites under 4.7 Å apart.", "r²SCAN+rVV10": 30.6, "PBEsol": 29.9, "LDA": 33.2}, {"member": "(101)", "note": "As the cell repeats, its added Al atoms form endless sheets of sites under 4.7 Å apart.", "r²SCAN+rVV10": 57.3, "PBEsol": 64.4, "LDA": 57.3}, {"member": "(110)", "note": "As the cell repeats, its added Al atoms form endless sheets of sites under 4.7 Å apart. Its own record lists a doubt.", "r²SCAN+rVV10": 27.4, "PBEsol": 25.6, "LDA": 29.7}], "agreement": {"margin": 1.9, "all methods": {"on_each_member's_sign": {"agree": 4, "disagree": 0}, "on_each_pair's_order": {"agree": 6, "disagree": 0}}, "PBEsol against r²SCAN+rVV10": {"on_each_member's_sign": {"agree": 4, "disagree": 0}, "on_each_pair's_order": {"agree": 6, "disagree": 0}, "mean_difference": 3.43, "mean_absolute_difference_as_percent_of_the_mean_size": 10.4, "mean_absolute_difference_in_changes_between_members_as_percent_of_their_mean_size": 29.8}, "LDA against r²SCAN+rVV10": {"on_each_member's_sign": {"agree": 4, "disagree": 0}, "on_each_pair's_order": {"agree": 6, "disagree": 0}, "mean_difference": 1.23, "mean_absolute_difference_as_percent_of_the_mean_size": 2.7, "mean_absolute_difference_in_changes_between_members_as_percent_of_their_mean_size": 7.4}}}, {"quantity": "the gap, in eV", "methods_and_checks": ["DFT in VASP at 0 K, in small ordered cells, from structures that the learned potential PET-MAD proposed. Each functional has its own relaxations, but for the hybrids and any G₀W₀, which are on the r²SCAN+rVV10 structures. Of the checks against measurements that bear on such cells, HSE06 passed 1 and missed none, as the members' records say. A doped cell is one arrangement in one shape of cell, either of which can decide the sign of a change."], "members": [{"member": "(001)", "note": "As the cell repeats, its added Al atoms form endless sheets of sites under 4.7 Å apart.", "r²SCAN+rVV10": 2.59, "PBEsol": 2.18, "LDA": 2.16, "HSE06": 3.83, "dielectric-dependent hybrid": 3.79}, {"member": "(100)", "note": "As the cell repeats, its added Al atoms form endless sheets of sites under 4.7 Å apart.", "r²SCAN+rVV10": 2.57, "PBEsol": 2.17, "LDA": 2.14, "HSE06": 3.8, "dielectric-dependent hybrid": 3.78}, {"member": "(101)", "note": "As the cell repeats, its added Al atoms form endless sheets of sites under 4.7 Å apart.", "r²SCAN+rVV10": 2.59, "PBEsol": 2.19, "LDA": 2.16, "HSE06": 3.83, "dielectric-dependent hybrid": 3.8}, {"member": "(110)", "note": "As the cell repeats, its added Al atoms form endless sheets of sites under 4.7 Å apart. Its own record lists a doubt.", "r²SCAN+rVV10": 2.57, "PBEsol": 2.17, "LDA": 2.14, "HSE06": 3.81, "dielectric-dependent hybrid": 3.81}], "agreement": {"margin": 0.02, "all methods": {"on_each_member's_sign": {"agree": 4, "disagree": 0}, "on_each_pair's_order": {"agree": 0, "disagree": 0, "too_close_to_tell": 6}}, "PBEsol against r²SCAN+rVV10": {"on_each_member's_sign": {"agree": 4, "disagree": 0}, "on_each_pair's_order": {"agree": 0, "disagree": 0, "too_close_to_tell": 6}, "mean_difference": -0.402, "mean_absolute_difference_as_percent_of_the_mean_size": 15.6, "mean_absolute_difference_in_changes_between_members_as_percent_of_their_mean_size": null}, "LDA against r²SCAN+rVV10": {"on_each_member's_sign": {"agree": 4, "disagree": 0}, "on_each_pair's_order": {"agree": 0, "disagree": 0, "too_close_to_tell": 6}, "mean_difference": -0.43, "mean_absolute_difference_as_percent_of_the_mean_size": 16.7, "mean_absolute_difference_in_changes_between_members_as_percent_of_their_mean_size": null}, "HSE06 against r²SCAN+rVV10": {"on_each_member's_sign": {"agree": 4, "disagree": 0}, "on_each_pair's_order": {"agree": 0, "disagree": 0, "too_close_to_tell": 6}, "mean_difference": 1.24, "mean_absolute_difference_as_percent_of_the_mean_size": 48.0, "mean_absolute_difference_in_changes_between_members_as_percent_of_their_mean_size": null}, "dielectric-dependent hybrid against r²SCAN+rVV10": {"on_each_member's_sign": {"agree": 4, "disagree": 0}, "on_each_pair's_order": {"agree": 0, "disagree": 0, "too_close_to_tell": 6}, "mean_difference": 1.22, "mean_absolute_difference_as_percent_of_the_mean_size": 47.1, "mean_absolute_difference_in_changes_between_members_as_percent_of_their_mean_size": null}}}]}